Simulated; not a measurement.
{"material": "amorphous Hf₀.₆Ga₀.₄O₁.₈ on GaN", "family": "amorphous insulators on GaN and silicon carbide", "design": {"channel": "GaN", "host": "Hf", "guest": "Ga", "share": 0.4, "nitrogen": 0}, "what": "one periodic stack of amorphous Hf₀.₆Ga₀.₄O₁.₈ and GaN(0001), with two interfaces", "formula": "Ga136Hf24H18N120O81", "method": "Quenched from the melt with the learned potential PET-MAD, and partly relaxed in r²SCAN with the channel's inner planes held. The barriers use this stack's line-up, HSE06 edges for the channel, and dielectric-dependent PBE0 edges for the vibrating glass. The channel is two mirrored halves, whose backs are capped with hydrogen and face each other across a gap.", "check_against_measurements": {"summary": "Barriers for holes were compared with 18 photoemission values from three groups, mostly of simple oxides on GaN. A change of insulator within one group's values was 0.63 eV off, against 1.03 eV for predicting no change, but among the metal oxides alone it was hardly better than predicting no change. Barriers for electrons failed the same check (1.6 eV off, no better than no change), and oxynitrides, the interface's own dipole and the other properties are unchecked.", "properties": {"barrier for holes": {"bar": "missed, with an error in a change of 0.63 eV, where 0.5 was allowed and predicting no change gives 1.03", "least_change_taken_as_resolved": "0.65 eV"}}, "failed": {"barrier for electrons": "an error in a change of 1.63 eV, against a bar of 0.50 and 1.60 for predicting no change"}}, "caveats": ["The hybrid's gaps of these glasses can miss those of real films by about 2 eV either way. Silica's is 9.9 eV against a measured 8.9 (Afanas'ev and Stesmans, 2000), and MgO's barriers on GaN are 2.3 eV for holes and 0.1 for electrons, against a measured 1.2 and 2.8 (Supardan and colleagues, 2019)."], "caution": "Some of these results are doubtful; see the notes after them.", "against_photoemission": "This very pair wasn't compared. In the check's HfO₂ on GaN, the barrier for holes is 0.31 eV above the median of 2 series of measurements (whose values span 1.3 eV). This design may miss by another amount.", "quench_ps": 13.8, "barriers_ev": {"electrons": 1.434, "holes": 1.186}, "r2scan_gap_at_one_k_point_ev": 2.238, "largest_force_left_ev_angstrom": 0.085, "structure_from_learned_potential": {"lattice_angstrom": [[9.567, 5.524, 0.0], [-9.567, 5.524, 0.0], [0.0, 0.0, 46.623]], "sites_fractional": [["Ga", 0.9986, 0.499, 0.598], ["Ga", 0.1605, 0.8324, 0.603], ["Ga", 0.9928, 0.9982, 0.6002], ["Ga", 0.1616, 0.3319, 0.6027], ["Ga", 0.327, 0.6699, 0.6041], ["Ga", 0.3324, 0.1688, 0.5992], ["Ga", 0.4982, 0.4981, 0.6025], ["Ga", 0.6601, 0.8316, 0.6021], ["Ga", 0.4974, 0.0025, 0.6015], ["Ga", 0.6644, 0.3336, 0.6036], ["Ga", 0.8313, 0.6687, 0.6037], ["Ga", 0.8282, 0.1646, 0.5995], ["N", 0.1657, 0.6704, 0.5874], ["N", 0.3275, 0.9981, 0.5883], ["N", 0.1615, 0.1663, 0.5878], ["N", 0.3298, 0.5016, 0.5907], ["N", 0.4949, 0.8319, 0.5886], ["N", 0.4995, 0.3352, 0.5872], ["N", 0.6634, 0.6663, 0.5888], ["N", 0.826, 0.9956, 0.5874], ["N", 0.6633, 0.168, 0.5876], ["N", 0.8305, 0.5022, 0.5887], ["N", 0.9962, 0.8332, 0.5881], ["N", 0.9978, 0.3296, 0.5866], ["Ga", 0.1679, 0.6683, 0.546], ["Ga", 0.3325, 0.9992, 0.5463], ["Ga", 0.1659, 0.1668, 0.5459], ["Ga", 0.3329, 0.5006, 0.5472], ["Ga", 0.4994, 0.8328, 0.5466], ["Ga", 0.501, 0.3345, 0.546], ["Ga", 0.6666, 0.6668, 0.5467], ["Ga", 0.8322, 0.9989, 0.5457], ["Ga", 0.6661, 0.1674, 0.5461], ["Ga", 0.8319, 0.5004, 0.5465], ["Ga", 0.9997, 0.8325, 0.5463], ["Ga", 0.0002, 0.3324, 0.5454], ["N", 0.0, 0.5, 0.5324], ["N", 0.1667, 0.8333, 0.5324], ["N", 0.0, 0.0, 0.5324], ["N", 0.1667, 0.3333, 0.5324], ["N", 0.3333, 0.6667, 0.5324], ["N", 0.3333, 0.1667, 0.5324], ["N", 0.5, 0.5, 0.5324], ["N", 0.6667, 0.8333, 0.5324], ["N", 0.5, 0.0, 0.5324], ["N", 0.6667, 0.3333, 0.5324], ["N", 0.8333, 0.6667, 0.5324], ["N", 0.8333, 0.1667, 0.5324], ["Ga", 0.0, 0.5, 0.4904], ["Ga", 0.1667, 0.8333, 0.4904], ["Ga", 0.0, 0.0, 0.4904], ["Ga", 0.1667, 0.3333, 0.4904], ["Ga", 0.3333, 0.6667, 0.4904], ["Ga", 0.3333, 0.1667, 0.4904], ["Ga", 0.5, 0.5, 0.4904], ["Ga", 0.6667, 0.8333, 0.4904], ["Ga", 0.5, 0.0, 0.4904], ["Ga", 0.6667, 0.3333, 0.4904], ["Ga", 0.8333, 0.6667, 0.4904], ["Ga", 0.8333, 0.1667, 0.4904], ["N", 0.1667, 0.6667, 0.4767], ["N", 0.3333, 1.0, 0.4767], ["N", 0.1667, 0.1667, 0.4767], ["N", 0.3333, 0.5, 0.4767], ["N", 0.5, 0.8333, 0.4767], ["N", 0.5, 0.3333, 0.4767], ["N", 0.6667, 0.6667, 0.4767], ["N", 0.8333, 1.0, 0.4767], ["N", 0.6667, 0.1667, 0.4767], ["N", 0.8333, 0.5, 0.4767], ["N", 0.0, 0.8333, 0.4767], ["N", 1.0, 0.3333, 0.4767], ["Ga", 0.1667, 0.6667, 0.4347], ["Ga", 0.3333, 1.0, 0.4347], ["Ga", 0.1667, 0.1667, 0.4347], ["Ga", 0.3333, 0.5, 0.4347], ["Ga", 0.5, 0.8333, 0.4347], ["Ga", 0.5, 0.3333, 0.4347], ["Ga", 0.6667, 0.6667, 0.4347], ["Ga", 0.8333, 1.0, 0.4347], ["Ga", 0.6667, 0.1667, 0.4347], ["Ga", 0.8333, 0.5, 0.4347], ["Ga", 0.0, 0.8333, 0.4347], ["Ga", 1.0, 0.3333, 0.4347], ["N", 0.0, 0.5, 0.4209], ["N", 0.1667, 0.8333, 0.4209], ["N", 0.0, 0.0, 0.4209], ["N", 0.1667, 0.3333, 0.4209], ["N", 0.3333, 0.6667, 0.4209], ["N", 0.3333, 0.1667, 0.4209], ["N", 0.5, 0.5, 0.4209], ["N", 0.6667, 0.8333, 0.4209], ["N", 0.5, 0.0, 0.4209], ["N", 0.6667, 0.3333, 0.4209], ["N", 0.8333, 0.6667, 0.4209], ["N", 0.8333, 0.1667, 0.4209], ["Ga", 0.0, 0.5, 0.379], ["Ga", 0.1667, 0.8333, 0.379], ["Ga", 0.0, 0.0, 0.379], ["Ga", 0.1667, 0.3333, 0.379], ["Ga", 0.3333, 0.6667, 0.379], ["Ga", 0.3333, 0.1667, 0.379], ["Ga", 0.5, 0.5, 0.379], ["Ga", 0.6667, 0.8333, 0.379], ["Ga", 0.5, 0.0, 0.379], ["Ga", 0.6667, 0.3333, 0.379], ["Ga", 0.8333, 0.6667, 0.379], ["Ga", 0.8333, 0.1667, 0.379], ["N", 0.1667, 0.6667, 0.3652], ["N", 0.3333, 1.0, 0.3652], ["N", 0.1667, 0.1667, 0.3652], ["N", 0.3333, 0.5, 0.3652], ["N", 0.5, 0.8333, 0.3652], ["N", 0.5, 0.3333, 0.3652], ["N", 0.6667, 0.6667, 0.3652], ["N", 0.8333, 1.0, 0.3652], ["N", 0.6667, 0.1667, 0.3652], ["N", 0.8333, 0.5, 0.3652], ["N", 0.0, 0.8333, 0.3652], ["N", 1.0, 0.3333, 0.3652], ["H", 0.3333, 1.0, 0.3434], ["H", 0.1667, 0.1667, 0.3434], ["H", 0.3333, 0.5, 0.3434], ["H", 0.5, 0.8333, 0.3434], ["H", 0.6667, 0.6667, 0.3434], ["H", 0.6667, 0.1667, 0.3434], ["H", 0.8333, 0.5, 0.3434], ["H", 0.0, 0.8333, 0.3434], ["H", 1.0, 0.3333, 0.3434], ["Ga", 0.0033, 0.5005, 0.0013], ["Ga", 0.1723, 0.8412, 0.0016], ["Ga", 0.9995, 0.002, 0.0049], ["Ga", 0.1697, 0.332, 0.998], ["Ga", 0.3361, 0.669, 0.9992], ["Ga", 0.3395, 0.1716, 0.001], ["Ga", 0.5034, 0.502, 0.998], ["Ga", 0.6682, 0.8348, 0.9997], ["Ga", 0.5027, 0.0026, 0.9996], ["Ga", 0.6711, 0.3363, 0.9985], ["Ga", 0.8383, 0.6672, 0.0026], ["Ga", 0.8358, 0.1676, 0.9988], ["N", 0.1707, 0.6709, 0.013], ["N", 0.3382, 0.0055, 0.0148], ["N", 0.1712, 0.1703, 0.0138], ["N", 0.3352, 0.501, 0.0125], ["N", 0.5012, 0.8338, 0.0129], ["N", 0.5058, 0.3391, 0.0134], ["N", 0.6687, 0.6678, 0.0127], ["N", 0.8295, 0.0001, 0.0151], ["N", 0.6699, 0.169, 0.0128], ["N", 0.8375, 0.5, 0.0147], ["N", 0.0032, 0.8345, 0.0157], ["N", 0.0046, 0.3332, 0.013], ["Ga", 0.1674, 0.6672, 0.0556], ["Ga", 0.3343, 0.0009, 0.0561], ["Ga", 0.1684, 0.1685, 0.0559], ["Ga", 0.3338, 0.5, 0.0548], ["Ga", 0.5001, 0.8334, 0.0552], ["Ga", 0.5015, 0.3347, 0.0552], ["Ga", 0.6662, 0.6666, 0.0553], ["Ga", 0.8315, 0.0001, 0.0563], ["Ga", 0.6673, 0.1672, 0.0549], ["Ga", 0.8334, 0.499, 0.0561], ["Ga", 0.0005, 0.8329, 0.0569], ["Ga", 0.0008, 0.3326, 0.0552], ["N", 0.0, 0.5, 0.0694], ["N", 0.1667, 0.8333, 0.0694], ["N", 0.0, 0.0, 0.0694], ["N", 0.1667, 0.3333, 0.0694], ["N", 0.3333, 0.6667, 0.0694], ["N", 0.3333, 0.1667, 0.0694], ["N", 0.5, 0.5, 0.0694], ["N", 0.6667, 0.8333, 0.0694], ["N", 0.5, 0.0, 0.0694], ["N", 0.6667, 0.3333, 0.0694], ["N", 0.8333, 0.6667, 0.0694], ["N", 0.8333, 0.1667, 0.0694], ["Ga", 0.0, 0.5, 0.1114], ["Ga", 0.1667, 0.8333, 0.1114], ["Ga", 0.0, 0.0, 0.1114], ["Ga", 0.1667, 0.3333, 0.1114], ["Ga", 0.3333, 0.6667, 0.1114], ["Ga", 0.3333, 0.1667, 0.1114], ["Ga", 0.5, 0.5, 0.1114], ["Ga", 0.6667, 0.8333, 0.1114], ["Ga", 0.5, 0.0, 0.1114], ["Ga", 0.6667, 0.3333, 0.1114], ["Ga", 0.8333, 0.6667, 0.1114], ["Ga", 0.8333, 0.1667, 0.1114], ["N", 0.1667, 0.6667, 0.1251], ["N", 0.3333, 1.0, 0.1251], ["N", 0.1667, 0.1667, 0.1251], ["N", 0.3333, 0.5, 0.1251], ["N", 0.5, 0.8333, 0.1251], ["N", 0.5, 0.3333, 0.1251], ["N", 0.6667, 0.6667, 0.1251], ["N", 0.8333, 1.0, 0.1251], ["N", 0.6667, 0.1667, 0.1251], ["N", 0.8333, 0.5, 0.1251], ["N", 0.0, 0.8333, 0.1251], ["N", 1.0, 0.3333, 0.1251], ["Ga", 0.1667, 0.6667, 0.1671], ["Ga", 0.3333, 1.0, 0.1671], ["Ga", 0.1667, 0.1667, 0.1671], ["Ga", 0.3333, 0.5, 0.1671], ["Ga", 0.5, 0.8333, 0.1671], ["Ga", 0.5, 0.3333, 0.1671], ["Ga", 0.6667, 0.6667, 0.1671], ["Ga", 0.8333, 1.0, 0.1671], ["Ga", 0.6667, 0.1667, 0.1671], ["Ga", 0.8333, 0.5, 0.1671], ["Ga", 0.0, 0.8333, 0.1671], ["Ga", 1.0, 0.3333, 0.1671], ["N", 0.0, 0.5, 0.1808], ["N", 0.1667, 0.8333, 0.1808], ["N", 0.0, 0.0, 0.1808], ["N", 0.1667, 0.3333, 0.1808], ["N", 0.3333, 0.6667, 0.1808], ["N", 0.3333, 0.1667, 0.1808], ["N", 0.5, 0.5, 0.1808], ["N", 0.6667, 0.8333, 0.1808], ["N", 0.5, 0.0, 0.1808], ["N", 0.6667, 0.3333, 0.1808], ["N", 0.8333, 0.6667, 0.1808], ["N", 0.8333, 0.1667, 0.1808], ["Ga", 0.0, 0.5, 0.2228], ["Ga", 0.1667, 0.8333, 0.2228], ["Ga", 0.0, 0.0, 0.2228], ["Ga", 0.1667, 0.3333, 0.2228], ["Ga", 0.3333, 0.6667, 0.2228], ["Ga", 0.3333, 0.1667, 0.2228], ["Ga", 0.5, 0.5, 0.2228], ["Ga", 0.6667, 0.8333, 0.2228], ["Ga", 0.5, 0.0, 0.2228], ["Ga", 0.6667, 0.3333, 0.2228], ["Ga", 0.8333, 0.6667, 0.2228], ["Ga", 0.8333, 0.1667, 0.2228], ["N", 0.1667, 0.6667, 0.2366], ["N", 0.3333, 1.0, 0.2366], ["N", 0.1667, 0.1667, 0.2366], ["N", 0.3333, 0.5, 0.2366], ["N", 0.5, 0.8333, 0.2366], ["N", 0.5, 0.3333, 0.2366], ["N", 0.6667, 0.6667, 0.2366], ["N", 0.8333, 1.0, 0.2366], ["N", 0.6667, 0.1667, 0.2366], ["N", 0.8333, 0.5, 0.2366], ["N", 0.0, 0.8333, 0.2366], ["N", 1.0, 0.3333, 0.2366], ["H", 0.3333, 1.0, 0.2584], ["H", 0.1667, 0.1667, 0.2584], ["H", 0.3333, 0.5, 0.2584], ["H", 0.5, 0.8333, 0.2584], ["H", 0.6667, 0.6667, 0.2584], ["H", 0.6667, 0.1667, 0.2584], ["H", 0.8333, 0.5, 0.2584], ["H", 0.0, 0.8333, 0.2584], ["H", 1.0, 0.3333, 0.2584], ["Ga", 0.9343, 0.645, 0.7247], ["Hf", 0.0145, 0.6168, 0.8744], ["O", 0.959, 0.9054, 0.9166], ["O", 0.8421, 0.7978, 0.8071], ["O", 0.7591, 0.9495, 0.7396], ["O", 0.1864, 0.3384, 0.9571], ["O", 0.492, 0.5073, 0.9578], ["O", 0.7094, 0.1995, 0.7323], ["O", 0.0576, 0.8974, 0.8596], ["O", 0.8591, 0.7298, 0.7473], ["O", 0.6923, 0.3637, 0.9601], ["Hf", 0.1711, 0.5034, 0.937], ["O", 0.001, 0.4495, 0.6864], ["Hf", 0.3589, 0.3393, 0.9323], ["O", 0.8594, 0.8746, 0.6888], ["O", 0.973, 0.9781, 0.9666], ["Hf", 0.8219, 0.4299, 0.8223], ["O", 0.3097, 0.6939, 0.644], ["O", 0.4381, 0.2693, 0.6938], ["O", 0.9371, 0.428, 0.8586], ["O", 0.4877, 0.9951, 0.6402], ["O", 0.0072, 0.4966, 0.9608], ["Ga", 0.3219, 0.0878, 0.7007], ["O", 0.5623, 0.6785, 0.7603], ["O", 0.5291, 0.383, 0.9022], ["Hf", 0.9733, 0.7425, 0.7867], ["O", 0.7696, 0.0125, 0.9013], ["Ga", 0.7142, 0.6746, 0.8346], ["Hf", 0.1763, 0.0628, 0.8337], ["O", 0.2637, 0.146, 0.9085], ["Hf", 0.2785, 0.8169, 0.7347], ["Hf", 0.4437, 0.8636, 0.6698], ["Hf", 0.465, 0.2204, 0.8728], ["O", 0.3318, 0.4947, 0.9145], ["O", 0.0143, 0.7201, 0.6906], ["Hf", 0.3477, 0.4151, 0.8229], ["O", 0.0787, 0.7138, 0.7517], ["O", 0.8143, 0.1474, 0.8364], ["Ga", 0.9987, 0.2893, 0.8439], ["Hf", 0.8421, 0.9904, 0.8164], ["O", 0.8286, 0.7004, 0.6432], ["O", 0.6593, 0.8305, 0.9583], ["O", 0.6469, 0.6763, 0.9052], ["O", 0.7914, 0.5823, 0.8568], ["O", 0.1737, 0.8803, 0.9621], ["O", 0.8155, 0.4586, 0.7248], ["Ga", 0.8504, 0.5038, 0.9461], ["O", 0.5416, 0.9586, 0.8548], ["O", 0.4978, 0.2816, 0.7594], ["O", 0.9072, 0.1871, 0.6908], ["O", 0.1373, 0.9414, 0.7972], ["Hf", 0.1961, 0.5949, 0.8163], ["O", 0.6451, 0.9455, 0.801], ["Ga", 0.992, 0.8483, 0.6659], ["O", 0.3315, 0.1991, 0.6381], ["Hf", 0.1176, 0.6385, 0.6666], ["Hf", 0.0498, 0.3042, 0.7765], ["O", 0.6524, 0.8283, 0.6431], ["O", 0.1395, 0.3043, 0.6441], ["O", 0.4439, 0.0467, 0.7972], ["Hf", 0.4852, 0.7683, 0.7832], ["O", 0.9901, 0.0039, 0.6409], ["O", 0.7962, 0.5208, 0.7865], ["O", 0.1053, 0.5666, 0.9047], ["Hf", 0.3506, 0.0269, 0.9375], ["O", 0.3583, 0.1916, 0.9609], ["O", 0.1511, 0.0333, 0.6834], ["O", 0.0109, 0.6362, 0.8192], ["O", 0.1871, 0.4274, 0.8447], ["O", 0.6106, 0.6453, 0.6964], ["O", 0.2413, 0.4386, 0.7886], ["O", 0.1196, 0.8021, 0.6422], ["O", 0.8487, 0.1477, 0.9603], ["O", 0.2778, 0.7156, 0.7797], ["O", 0.3809, 0.9595, 0.6974], ["O", 0.5511, 0.5187, 0.827], ["Ga", 0.1639, 0.1547, 0.655], ["O", 0.6285, 0.9498, 0.6911], ["Ga", 0.0008, 0.843, 0.9496], ["O", 0.9515, 0.1032, 0.7836], ["O", 0.6286, 0.2727, 0.8453], ["Ga", 0.1159, 0.9715, 0.8947], ["Ga", 0.9818, 0.3189, 0.6575], ["O", 0.3295, 0.6568, 0.9582], ["Hf", 0.8305, 0.9913, 0.9386], ["O", 0.0292, 0.1233, 0.8396], ["Ga", 0.641, 0.892, 0.8768], ["Hf", 0.6941, 0.348, 0.7583], ["Hf", 0.7114, 0.7604, 0.7299], ["Ga", 0.8874, 0.3232, 0.714], ["O", 0.47, 0.0788, 0.9014], ["O", 0.9954, 0.3973, 0.8076], ["O", 0.0069, 0.3701, 0.7436], ["Hf", 0.3591, 0.8822, 0.8769], ["O", 0.5203, 0.5001, 0.6425], ["O", 0.4777, 0.8904, 0.7476], ["O", 0.0256, 0.4842, 0.6359], ["O", 0.2097, 0.8717, 0.9061], ["O", 0.2685, 0.0027, 0.7389], ["O", 0.8598, 0.563, 0.9087], ["Hf", 0.8084, 0.0031, 0.6695], ["Ga", 0.6588, 0.6676, 0.6593], ["Hf", 0.6094, 0.0955, 0.8214], ["O", 0.7197, 0.8337, 0.8495], ["O", 0.2637, 0.7043, 0.6994], ["Hf", 0.5062, 0.6797, 0.93], ["O", 0.84, 0.159, 0.6387], ["O", 0.4008, 0.6507, 0.8196], ["Hf", 0.3386, 0.1119, 0.7755], ["O", 0.2797, 0.2216, 0.8005], ["O", 0.3347, 0.0308, 0.8531], ["O", 0.8723, 0.6703, 0.9631], ["O", 0.2148, 0.712, 0.8547], ["O", 0.4718, 0.7972, 0.9], ["Ga", 0.6975, 0.551, 0.8938], ["O", 0.7282, 0.264, 0.794], ["Ga", 0.5017, 0.3274, 0.658], ["O", 0.4709, 0.9925, 0.9613], ["O", 0.3258, 0.2619, 0.853], ["O", 0.6516, 0.3314, 0.6421], ["Ga", 0.6455, 0.0134, 0.7297]]}, "structure_after_r2scan": {"lattice_angstrom": [[9.567, 5.524, 0.0], [-9.567, 5.524, 0.0], [0.0, 0.0, 46.623]], "sites_fractional": [["Ga", 0.9985, 0.4981, 0.5985], ["Ga", 0.1603, 0.8309, 0.6029], ["Ga", 0.9934, 0.9976, 0.6003], ["Ga", 0.1617, 0.3308, 0.6027], ["Ga", 0.3276, 0.6694, 0.6039], ["Ga", 0.3326, 0.1684, 0.5991], ["Ga", 0.4988, 0.4978, 0.6026], ["Ga", 0.6604, 0.831, 0.6022], ["Ga", 0.4977, 0.0017, 0.6015], ["Ga", 0.6644, 0.3331, 0.6034], ["Ga", 0.8316, 0.6684, 0.6035], ["Ga", 0.8288, 0.1642, 0.5997], ["N", 0.1655, 0.669, 0.5874], ["N", 0.3277, 0.9976, 0.5884], ["N", 0.1617, 0.1657, 0.5877], ["N", 0.3299, 0.5006, 0.5906], ["N", 0.4955, 0.8315, 0.5885], ["N", 0.4996, 0.3349, 0.5871], ["N", 0.6637, 0.6661, 0.5887], ["N", 0.8265, 0.9951, 0.5875], ["N", 0.6639, 0.1676, 0.5877], ["N", 0.8309, 0.5017, 0.5888], ["N", 0.9965, 0.8327, 0.588], ["N", 0.9982, 0.3294, 0.5867], ["Ga", 0.1676, 0.6679, 0.5461], ["Ga", 0.3323, 0.9989, 0.5463], ["Ga", 0.1658, 0.1669, 0.5459], ["Ga", 0.333, 0.5004, 0.5473], ["Ga", 0.4994, 0.8328, 0.5466], ["Ga", 0.501, 0.3343, 0.5459], ["Ga", 0.6667, 0.6668, 0.5467], ["Ga", 0.832, 0.9988, 0.5459], ["Ga", 0.666, 0.1673, 0.5462], ["Ga", 0.8321, 0.5004, 0.5466], ["Ga", 0.9996, 0.8327, 0.5463], ["Ga", 0.0003, 0.3325, 0.5455], ["N", 0.0, 0.5, 0.5324], ["N", 0.1667, 0.8333, 0.5324], ["N", 0.0, 0.0, 0.5324], ["N", 0.1667, 0.3333, 0.5324], ["N", 0.3333, 0.6667, 0.5324], ["N", 0.3333, 0.1667, 0.5324], ["N", 0.5, 0.5, 0.5324], ["N", 0.6667, 0.8333, 0.5324], ["N", 0.5, 0.0, 0.5324], ["N", 0.6667, 0.3333, 0.5324], ["N", 0.8333, 0.6667, 0.5324], ["N", 0.8333, 0.1667, 0.5324], ["Ga", 0.0, 0.5, 0.4904], ["Ga", 0.1667, 0.8333, 0.4904], ["Ga", 0.0, 0.0, 0.4904], ["Ga", 0.1667, 0.3333, 0.4904], ["Ga", 0.3333, 0.6667, 0.4904], ["Ga", 0.3333, 0.1667, 0.4904], ["Ga", 0.5, 0.5, 0.4904], ["Ga", 0.6667, 0.8333, 0.4904], ["Ga", 0.5, 0.0, 0.4904], ["Ga", 0.6667, 0.3333, 0.4904], ["Ga", 0.8333, 0.6667, 0.4904], ["Ga", 0.8333, 0.1667, 0.4904], ["N", 0.1667, 0.6667, 0.4767], ["N", 0.3333, 1.0, 0.4767], ["N", 0.1667, 0.1667, 0.4767], ["N", 0.3333, 0.5, 0.4767], ["N", 0.5, 0.8333, 0.4767], ["N", 0.5, 0.3333, 0.4767], ["N", 0.6667, 0.6667, 0.4767], ["N", 0.8333, 1.0, 0.4767], ["N", 0.6667, 0.1667, 0.4767], ["N", 0.8333, 0.5, 0.4767], ["N", 0.0, 0.8333, 0.4767], ["N", 1.0, 0.3333, 0.4767], ["Ga", 0.1667, 0.6667, 0.4347], ["Ga", 0.3333, 1.0, 0.4347], ["Ga", 0.1667, 0.1667, 0.4347], ["Ga", 0.3333, 0.5, 0.4347], ["Ga", 0.5, 0.8333, 0.4347], ["Ga", 0.5, 0.3333, 0.4347], ["Ga", 0.6667, 0.6667, 0.4347], ["Ga", 0.8333, 1.0, 0.4347], ["Ga", 0.6667, 0.1667, 0.4347], ["Ga", 0.8333, 0.5, 0.4347], ["Ga", 0.0, 0.8333, 0.4347], ["Ga", 1.0, 0.3333, 0.4347], ["N", 0.0, 0.5, 0.4209], ["N", 0.1667, 0.8333, 0.4209], ["N", 0.0, 0.0, 0.4209], ["N", 0.1667, 0.3333, 0.4209], ["N", 0.3333, 0.6667, 0.4209], ["N", 0.3333, 0.1667, 0.4209], ["N", 0.5, 0.5, 0.4209], ["N", 0.6667, 0.8333, 0.4209], ["N", 0.5, 0.0, 0.4209], ["N", 0.6667, 0.3333, 0.4209], ["N", 0.8333, 0.6667, 0.4209], ["N", 0.8333, 0.1667, 0.4209], ["Ga", 0.0, 0.5, 0.379], ["Ga", 0.1667, 0.8333, 0.379], ["Ga", 0.0, 0.0, 0.379], ["Ga", 0.1667, 0.3333, 0.379], ["Ga", 0.3333, 0.6667, 0.379], ["Ga", 0.3333, 0.1667, 0.379], ["Ga", 0.5, 0.5, 0.379], ["Ga", 0.6667, 0.8333, 0.379], ["Ga", 0.5, 0.0, 0.379], ["Ga", 0.6667, 0.3333, 0.379], ["Ga", 0.8333, 0.6667, 0.379], ["Ga", 0.8333, 0.1667, 0.379], ["N", 0.1667, 0.6667, 0.3652], ["N", 0.3333, 1.0, 0.3652], ["N", 0.1667, 0.1667, 0.3652], ["N", 0.3333, 0.5, 0.3652], ["N", 0.5, 0.8333, 0.3652], ["N", 0.5, 0.3333, 0.3652], ["N", 0.6667, 0.6667, 0.3652], ["N", 0.8333, 1.0, 0.3652], ["N", 0.6667, 0.1667, 0.3652], ["N", 0.8333, 0.5, 0.3652], ["N", 0.0, 0.8333, 0.3652], ["N", 1.0, 0.3333, 0.3652], ["H", 0.3333, 1.0, 0.3434], ["H", 0.1667, 0.1667, 0.3434], ["H", 0.3333, 0.5, 0.3434], ["H", 0.5, 0.8333, 0.3434], ["H", 0.6667, 0.6667, 0.3434], ["H", 0.6667, 0.1667, 0.3434], ["H", 0.8333, 0.5, 0.3434], ["H", 0.0, 0.8333, 0.3434], ["H", 1.0, 0.3333, 0.3434], ["Ga", 0.0045, 0.4996, 0.0015], ["Ga", 0.1725, 0.8399, 0.0013], ["Ga", 0.0003, 0.0006, 0.0045], ["Ga", 0.1708, 0.3305, 0.9982], ["Ga", 0.3377, 0.6683, 0.9992], ["Ga", 0.3406, 0.1704, 0.0009], ["Ga", 0.504, 0.5008, 0.9981], ["Ga", 0.6691, 0.834, 0.9995], ["Ga", 0.5032, 0.0014, 0.9995], ["Ga", 0.6717, 0.3349, 0.9984], ["Ga", 0.8386, 0.6658, 0.0024], ["Ga", 0.8368, 0.167, 0.9986], ["N", 0.1721, 0.6705, 0.013], ["N", 0.3385, 0.0041, 0.0147], ["N", 0.172, 0.1687, 0.0138], ["N", 0.3362, 0.5001, 0.0127], ["N", 0.5026, 0.8331, 0.013], ["N", 0.5066, 0.3381, 0.0134], ["N", 0.6696, 0.6672, 0.0127], ["N", 0.8307, 0.9993, 0.0149], ["N", 0.6705, 0.1678, 0.0128], ["N", 0.8383, 0.4991, 0.0147], ["N", 0.0039, 0.8333, 0.0156], ["N", 0.0057, 0.3323, 0.0131], ["Ga", 0.1677, 0.6673, 0.0555], ["Ga", 0.3343, 0.0009, 0.056], ["Ga", 0.1683, 0.1683, 0.0559], ["Ga", 0.3336, 0.4998, 0.0549], ["Ga", 0.5003, 0.8335, 0.0552], ["Ga", 0.5017, 0.3347, 0.0552], ["Ga", 0.6663, 0.6666, 0.0553], ["Ga", 0.8316, 0.9999, 0.0561], ["Ga", 0.6673, 0.1671, 0.0548], ["Ga", 0.8334, 0.499, 0.056], ["Ga", 0.0006, 0.8328, 0.0567], ["Ga", 0.0007, 0.3323, 0.0552], ["N", 0.0, 0.5, 0.0694], ["N", 0.1667, 0.8333, 0.0694], ["N", 0.0, 0.0, 0.0694], ["N", 0.1667, 0.3333, 0.0694], ["N", 0.3333, 0.6667, 0.0694], ["N", 0.3333, 0.1667, 0.0694], ["N", 0.5, 0.5, 0.0694], ["N", 0.6667, 0.8333, 0.0694], ["N", 0.5, 0.0, 0.0694], ["N", 0.6667, 0.3333, 0.0694], ["N", 0.8333, 0.6667, 0.0694], ["N", 0.8333, 0.1667, 0.0694], ["Ga", 0.0, 0.5, 0.1114], ["Ga", 0.1667, 0.8333, 0.1114], ["Ga", 0.0, 0.0, 0.1114], ["Ga", 0.1667, 0.3333, 0.1114], ["Ga", 0.3333, 0.6667, 0.1114], ["Ga", 0.3333, 0.1667, 0.1114], ["Ga", 0.5, 0.5, 0.1114], ["Ga", 0.6667, 0.8333, 0.1114], ["Ga", 0.5, 0.0, 0.1114], ["Ga", 0.6667, 0.3333, 0.1114], ["Ga", 0.8333, 0.6667, 0.1114], ["Ga", 0.8333, 0.1667, 0.1114], ["N", 0.1667, 0.6667, 0.1251], ["N", 0.3333, 1.0, 0.1251], ["N", 0.1667, 0.1667, 0.1251], ["N", 0.3333, 0.5, 0.1251], ["N", 0.5, 0.8333, 0.1251], ["N", 0.5, 0.3333, 0.1251], ["N", 0.6667, 0.6667, 0.1251], ["N", 0.8333, 1.0, 0.1251], ["N", 0.6667, 0.1667, 0.1251], ["N", 0.8333, 0.5, 0.1251], ["N", 0.0, 0.8333, 0.1251], ["N", 1.0, 0.3333, 0.1251], ["Ga", 0.1667, 0.6667, 0.1671], ["Ga", 0.3333, 1.0, 0.1671], ["Ga", 0.1667, 0.1667, 0.1671], ["Ga", 0.3333, 0.5, 0.1671], ["Ga", 0.5, 0.8333, 0.1671], ["Ga", 0.5, 0.3333, 0.1671], ["Ga", 0.6667, 0.6667, 0.1671], ["Ga", 0.8333, 1.0, 0.1671], ["Ga", 0.6667, 0.1667, 0.1671], ["Ga", 0.8333, 0.5, 0.1671], ["Ga", 0.0, 0.8333, 0.1671], ["Ga", 1.0, 0.3333, 0.1671], ["N", 0.0, 0.5, 0.1808], ["N", 0.1667, 0.8333, 0.1808], ["N", 0.0, 0.0, 0.1808], ["N", 0.1667, 0.3333, 0.1808], ["N", 0.3333, 0.6667, 0.1808], ["N", 0.3333, 0.1667, 0.1808], ["N", 0.5, 0.5, 0.1808], ["N", 0.6667, 0.8333, 0.1808], ["N", 0.5, 0.0, 0.1808], ["N", 0.6667, 0.3333, 0.1808], ["N", 0.8333, 0.6667, 0.1808], ["N", 0.8333, 0.1667, 0.1808], ["Ga", 0.0, 0.5, 0.2228], ["Ga", 0.1667, 0.8333, 0.2228], ["Ga", 0.0, 0.0, 0.2228], ["Ga", 0.1667, 0.3333, 0.2228], ["Ga", 0.3333, 0.6667, 0.2228], ["Ga", 0.3333, 0.1667, 0.2228], ["Ga", 0.5, 0.5, 0.2228], ["Ga", 0.6667, 0.8333, 0.2228], ["Ga", 0.5, 0.0, 0.2228], ["Ga", 0.6667, 0.3333, 0.2228], ["Ga", 0.8333, 0.6667, 0.2228], ["Ga", 0.8333, 0.1667, 0.2228], ["N", 0.1667, 0.6667, 0.2366], ["N", 0.3333, 1.0, 0.2366], ["N", 0.1667, 0.1667, 0.2366], ["N", 0.3333, 0.5, 0.2366], ["N", 0.5, 0.8333, 0.2366], ["N", 0.5, 0.3333, 0.2366], ["N", 0.6667, 0.6667, 0.2366], ["N", 0.8333, 1.0, 0.2366], ["N", 0.6667, 0.1667, 0.2366], ["N", 0.8333, 0.5, 0.2366], ["N", 0.0, 0.8333, 0.2366], ["N", 1.0, 0.3333, 0.2366], ["H", 0.3333, 1.0, 0.2584], ["H", 0.1667, 0.1667, 0.2584], ["H", 0.3333, 0.5, 0.2584], ["H", 0.5, 0.8333, 0.2584], ["H", 0.6667, 0.6667, 0.2584], ["H", 0.6667, 0.1667, 0.2584], ["H", 0.8333, 0.5, 0.2584], ["H", 0.0, 0.8333, 0.2584], ["H", 1.0, 0.3333, 0.2584], ["Ga", 0.943, 0.648, 0.7252], ["Hf", 0.0252, 0.6132, 0.8755], ["O", 0.9595, 0.9, 0.9162], ["O", 0.8544, 0.8006, 0.8076], ["O", 0.7711, 0.9537, 0.7388], ["O", 0.1888, 0.3337, 0.9575], ["O", 0.4965, 0.5046, 0.9579], ["O", 0.72, 0.2022, 0.7326], ["O", 0.0657, 0.9045, 0.859], ["O", 0.8676, 0.7325, 0.7476], ["O", 0.695, 0.3588, 0.96], ["Hf", 0.1759, 0.4985, 0.938], ["O", 0.0137, 0.4495, 0.6872], ["Hf", 0.365, 0.3364, 0.932], ["O", 0.863, 0.8719, 0.6885], ["O", 0.974, 0.9739, 0.9663], ["Hf", 0.834, 0.4309, 0.8218], ["O", 0.3126, 0.6936, 0.6436], ["O", 0.4386, 0.268, 0.6936], ["O", 0.95, 0.4283, 0.8581], ["O", 0.4922, 0.9936, 0.6401], ["O", 0.0116, 0.4949, 0.9611], ["Ga", 0.3257, 0.0862, 0.701], ["O", 0.5736, 0.6837, 0.7602], ["O", 0.5359, 0.3803, 0.9024], ["Hf", 0.9855, 0.7463, 0.787], ["O", 0.7737, 0.0101, 0.9013], ["Ga", 0.7278, 0.6785, 0.8353], ["Hf", 0.1886, 0.068, 0.8338], ["O", 0.2642, 0.1428, 0.909], ["Hf", 0.2879, 0.8176, 0.735], ["Hf", 0.4493, 0.8629, 0.6697], ["Hf", 0.4768, 0.2201, 0.8725], ["O", 0.3362, 0.491, 0.9149], ["O", 0.0169, 0.7168, 0.6904], ["Hf", 0.361, 0.4201, 0.8232], ["O", 0.0884, 0.718, 0.7516], ["O", 0.8237, 0.1498, 0.8362], ["Ga", 0.0101, 0.292, 0.8436], ["Hf", 0.8523, 0.9927, 0.8166], ["O", 0.8309, 0.701, 0.6429], ["O", 0.6616, 0.8283, 0.9581], ["O", 0.6507, 0.6704, 0.9052], ["O", 0.8048, 0.5839, 0.8572], ["O", 0.1735, 0.8766, 0.9618], ["O", 0.8326, 0.4607, 0.7262], ["Ga", 0.8538, 0.4995, 0.9464], ["O", 0.5489, 0.9592, 0.8548], ["O", 0.5059, 0.2814, 0.7586], ["O", 0.912, 0.1854, 0.6909], ["O", 0.1501, 0.9455, 0.7973], ["Hf", 0.2072, 0.5957, 0.8155], ["O", 0.6575, 0.9503, 0.8006], ["Ga", 0.9959, 0.8461, 0.6659], ["O", 0.3328, 0.2005, 0.6379], ["Hf", 0.1231, 0.6376, 0.6669], ["Hf", 0.0686, 0.3017, 0.777], ["O", 0.6543, 0.8274, 0.6432], ["O", 0.1402, 0.3018, 0.6439], ["O", 0.4548, 0.049, 0.7966], ["Hf", 0.4964, 0.7728, 0.7829], ["O", 0.9936, 0.0029, 0.6409], ["O", 0.8046, 0.5224, 0.7868], ["O", 0.1112, 0.5573, 0.9051], ["Hf", 0.351, 0.0231, 0.9375], ["O", 0.3619, 0.1888, 0.961], ["O", 0.1549, 0.031, 0.6833], ["O", 0.024, 0.6358, 0.8177], ["O", 0.1998, 0.4303, 0.8441], ["O", 0.6167, 0.6434, 0.6968], ["O", 0.2578, 0.447, 0.7887], ["O", 0.1218, 0.8007, 0.6421], ["O", 0.8504, 0.1465, 0.9602], ["O", 0.2876, 0.7161, 0.7786], ["O", 0.3861, 0.9596, 0.6969], ["O", 0.5638, 0.5227, 0.8281], ["Ga", 0.1662, 0.1538, 0.6555], ["O", 0.6337, 0.9492, 0.691], ["Ga", 0.0001, 0.838, 0.9492], ["O", 0.9647, 0.1, 0.7839], ["O", 0.6392, 0.2728, 0.8455], ["Ga", 0.1183, 0.9696, 0.8946], ["Ga", 0.9849, 0.3176, 0.658], ["O", 0.3345, 0.6547, 0.9585], ["Hf", 0.8328, 0.9899, 0.9387], ["O", 0.0413, 0.1299, 0.8397], ["Ga", 0.6461, 0.8904, 0.8766], ["Hf", 0.7026, 0.3493, 0.7586], ["Hf", 0.7219, 0.7639, 0.7296], ["Ga", 0.9001, 0.3245, 0.7152], ["O", 0.4726, 0.0765, 0.9017], ["O", 0.0067, 0.3945, 0.8067], ["O", 0.024, 0.3616, 0.7435], ["Hf", 0.3658, 0.8819, 0.8767], ["O", 0.523, 0.5006, 0.6425], ["O", 0.4884, 0.8944, 0.7474], ["O", 0.0241, 0.4824, 0.6364], ["O", 0.2112, 0.8667, 0.9054], ["O", 0.2767, 0.0034, 0.739], ["O", 0.8667, 0.5585, 0.9091], ["Hf", 0.8136, 0.0028, 0.6694], ["Ga", 0.6622, 0.667, 0.6597], ["Hf", 0.6194, 0.0964, 0.8212], ["O", 0.729, 0.8358, 0.8497], ["O", 0.2708, 0.7054, 0.6994], ["Hf", 0.5105, 0.6761, 0.9296], ["O", 0.8427, 0.1579, 0.6387], ["O", 0.4133, 0.6589, 0.8196], ["Hf", 0.3473, 0.1134, 0.7754], ["O", 0.2895, 0.2268, 0.8], ["O", 0.3454, 0.0316, 0.8527], ["O", 0.873, 0.6659, 0.9631], ["O", 0.2213, 0.7113, 0.8551], ["O", 0.4771, 0.7942, 0.8997], ["Ga", 0.7059, 0.5486, 0.8937], ["O", 0.737, 0.2655, 0.794], ["Ga", 0.5027, 0.3275, 0.658], ["O", 0.4717, 0.9895, 0.9612], ["O", 0.3394, 0.2639, 0.8528], ["O", 0.6511, 0.3295, 0.6419], ["Ga", 0.656, 0.0164, 0.7295]]}, "definitions": "The barrier for holes is the channel's valence edge less the insulator's, and that for electrons is the insulator's conduction edge less the channel's. By our own rule, the glass's valence edge passes over one filled level for every 20 anions, which in oxides usually puts it 0.2 to 0.7 eV under the highest, and with nitrogen can put it further. Its conduction edge passes over up to as many empty levels that are spread over fewer than ten atoms.", "notes_on_the_results": {"known_limit": "Against 12 measured cases on GaN and SiC, ten of this method's conduction edges were within about 0.8 eV, as often high as low. MgO's was about 3 eV too low, and that of an oxide of Al and Ti 1.5 eV too high. So a change in the barrier for electrons between insulators was no better than predicting none. "}, "run_times": ["r²SCAN and HSE06 on the channel's crystal (4 atoms): 11 s on 16 vCPUs (Intel Xeon).", "melt, quench and vibrations of the glass with PET-MAD, 6 runs (112 atoms): 1,640 to 2,486 s each on 4 vCPUs (AMD EPYC).", "r²SCAN relaxation of the glass in the DFT code, 6 runs (112 atoms): 163 to 326 s each on 16 vCPUs (AMD EPYC, Intel Xeon).", "levels of the glass in the DFT code, once with HSE06 and twice with dielectric-dependent PBE0, 6 runs (112 atoms): 487 to 642 s each on 16 vCPUs (AMD EPYC).", "melt and quench of the insulator on the channel with PET-MAD, 10 runs (289 atoms): 769 to 1,496 s each on 16 vCPUs (AMD EPYC, Intel Xeon).", "r²SCAN relaxation of the stack in the DFT code, 10 runs (379 atoms): 390 to 1,091 s each on 16 vCPUs (AMD EPYC)."]}